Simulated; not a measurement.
{"formula": "ZrMnCu4", "space_group": "F-43m", "property": "orbital make-up of the electronic states", "method": {"name": "r²SCAN, with Löwdin's projections of the states", "program": "our DFT code", "known_error": "In our tests on 61 crystals, our DFT code and VASP agreed within 0.05 eV on a centre and 1 point on a share nine times in ten, but another choice of orbitals often changes a share by 10 to 60% of itself, and typically moves a centre by 0.1 eV, or by 0.3 for an early metal's d and 0.7 for a metal's p."}, "notes": ["Our DFT code projects the states on free atoms' orbitals, made orthogonal by Löwdin's method, and our own script averages over energy, so counts and shares are approximate.", "A shell's centre is the mean energy of the middle 80% of its filled states, over all its element's atoms, and its marks are the means around their 10% and 90% points. Its count includes its share of the bonds, so a formally empty shell has one too.", "Energies are from the Fermi level, and states are counted down to −12 eV, or −17 for Zr 4d. A shell may have gaps between its marks, so its centre is a mean and needn't be a level. Weight in a distant band can pull a mark far out, and the centre too.", "Densities of states are of both spins, and are converged to about 5%, except beside narrow peaks and in dips. Those at the Fermi level are averaged over about 0.1 eV, so beside a steep edge they take in its tail.", "The rest of the states lies in shells that aren't named, such as most elements' outer s, or in no orbital, as between the atoms. Most metals' empty p shells aren't projected on, so their neighbours' counts and shares take in part of that weight.", "The remaining notes are on the crystal's structure and ground state.", "r²SCAN can give a metal moments that are too large, or that the real one lacks, and can choose the wrong order."], "caution": "The crystal's structure or ground state is in some doubt; see the notes after the results.", "structure": {"cell": {"a": 6.925}, "sites": [["Zr", "4a", 0, 0, 0], ["Mn", "4c", 0.25, 0.25, 0.25], ["Cu", "16e", 0.6244, 0.6244, 0.6244]], "relaxed_in": "r²SCAN", "starting_structure": "a calculated one from the Alexandria database"}, "values": {"filled_shells": {"Zr 4d": {"electrons_per_atom": 3.4, "centre_eV": -2.5, "lower_mark_eV": -5.3, "upper_mark_eV": -0.3}, "Mn 3d": {"electrons_per_atom": 5.4, "centre_eV": -3.48, "lower_mark_eV": -4.8, "upper_mark_eV": -1.7}, "Cu 3d": {"electrons_per_atom": 9.7, "centre_eV": -3.33, "lower_mark_eV": -4.6, "upper_mark_eV": -2.1}}, "states_at_the_fermi_level_per_eV_per_atom": 0.68, "mean_states_per_eV_per_atom_in_ranges_from_the_fermi_level": {"−1.5 to 0 eV": 0.51, "−0.3 to 0 eV": 0.66, "0 to 0.3 eV": 0.66, "0 to 1.5 eV": 0.61}, "shares_at_the_fermi_level_percent": {"Zr 4d": 32, "Cu 3d": 17, "Mn 3d": 15, "the rest": 36}, "states_at_the_fermi_level_per_eV_per_atom_of_its_element": {"Zr 4d": 1.31, "Mn 3d": 0.63, "Cu 3d": 0.17}}, "ground_state": {"method": "r²SCAN", "program": "our DFT code", "energy_above_hull_meV_per_atom": 32, "magnetic_order": "ferromagnetic", "kind_of_order_is_decided_in_this_method": false}, "notes_on_the_results": {"notes": ["Within 1.5 eV of the Fermi level the density of states, per eV and atom and averaged over about 0.1 eV, is highest (1.10) at +0.65 eV. It stays above half of that from +0.38 to +0.78 eV. Within 1.5 eV of the Fermi level it is lowest (0.26) at the lower end of that range.", "The remaining notes are on the crystal's structure and ground state.", "The magnetic order is undecided, since the lowest states are too close to rank with confidence."]}, "run_times": {"this_property": ["Our DFT code, r²SCAN single point with density of states (6 atoms, 9×9×9 k-mesh, 17×17×17 k-mesh for the density of states, spin-polarised): 86 s on 4 vCPUs (Intel Xeon)."]}}